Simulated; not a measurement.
{"step": "a step that breaks Si91–Cl290 and O291–H293 and forms Si91–O291, Hf140–Cl290 and O201–H293, which the search gave in place of Si–Cl + H₂O → Si–OH + HCl", "site": "a dangling bond on Si, backed by one Ge, one O and one Si", "place": "0.6 Å into the Si₀.₇₅Ge₀.₂₅ from interface 1, the upper (001) face of Si₀.₇₅Ge₀.₂₅ under SiO₂", "stack": "HfO₂/SiO₂ on Si₀.₇₅Ge₀.₂₅(001)", "model": "The clean cell has 289 atoms and is 10.9 × 10.9 Å in the plane. It repeats 16 Å of Si₀.₇₅Ge₀.₂₅, 6 Å of amorphous SiO₂, 10 Å of amorphous HfO₂ and 6 Å of amorphous SiO₂, with no vacuum. The cell is a periodic stack of 16 Å of Si₀.₇₅Ge₀.₂₅(001), at Si's r²SCAN lattice in the plane, and 10 Å of amorphous HfO₂, of about 9.5 g/cm³, with 6 Å of amorphous SiO₂ between them on each side. The alloy is ordered, and its outermost plane on each face is all Si. The channel's two faces have 24 Si–O and 4 Si–H bonds, and 2 Si–Si between their own atoms. The film has just enough oxygen to close every shell. The learned potentials NEP89 and PET-MAD melted the film and cooled it over about 160 ps, with restraints that kept the faces' chosen bonds, the layers and a small dipole, and kept it from crystallising. It was chosen from several such quenches for a clean gap and a weak field in the channel, in r²SCAN, as HfO₂/SiO₂ on Si(001), whose elements were then changed. r²SCAN made and undid 12 defects in it, to let it settle, and relaxed its atoms and its period. A real interface has many local structures, and this is only one model.", "method": "Plane-wave PAW DFT in our DFT code, with waves that fade out about a cutoff of 510 eV and end at 561, the one k-point (¼, ¼, ¼) and 0.01 eV of Gaussian smearing. A model of springs sketched routes for this step, with its possible partners and the sides from which they meet. PET-MAD and another learned potential followed those, and proposed 4 routes. The meta-GGA r²SCAN took a single point at each one's top, and relaxed the ends of each, with all atoms free in a fixed lattice. It ran a climbing-image nudged elastic band of five inner images on 3 of them, and the one with about the lowest top is given, with a preference for the named bonds and for low ends. The screened hybrid HSE06 then relaxed that route's ends and band again. The values in the double range-separated hybrid HISS are single points on HSE06's structures. The values in r²SCAN+rVV10 and the GGA RPBE are single points on r²SCAN's structures. The periodic images of each stage's fitted dipole are removed by this study's own model of layered dielectrics. Every functional's start, top and end were solved with a search for lower electronic states. This is one step at one site of one model, and another mechanism can be lower. The energies have no vibrations, tunnelling or temperature.", "known_errors": "Against 10 measured activation energies of H₂'s reaction with dangling bonds and of the H's loss, with zero-point terms, HSE06 was 0.35 eV off on average (16% of their size). That missed our marks, but beat predicting no change between like cases. The others' mean misses were: HISS 0.36 eV (17%), r²SCAN 0.39 eV (18%). At the Si and Ge of a channel, its barriers counted from H₂ in the gas were on average 0.33 eV too low (21%), and its energies to free an H atom 0.48 eV too high (18%). Some of the measured barriers count from H₂ dissolved in the oxide, which could move that first error by 0.1 eV (6%) either way. Those are all in Si, SiGe, SiC or SiO₂, and no other material's, passivant's or step's energy was checked. In 162 cases drawn at random, a wider search from another seed found a top over 0.1 eV lower in r²SCAN for 11, by up to 1.05 eV (65% of its barrier). In 124 cases, VASP's r²SCAN barrier on the same structures differed by 0.01 eV on average (0.9%). A site alone was relaxed once from the clean stack's structure, with no search for lower forms. ", "notes": ["The path was begun for the named step, so a more direct one between these ends can be much lower.", "In HSE06 and r²SCAN the step between the relaxed ends differs from its name, as O201–H293 also forms and Cl290–H293 is parted at both ends."], "conventions": "The reaction energy is the end's less the start's. Each is this route's own local minimum, with the reactants or the products side by side, and their lowest form can lie well under it. Atoms keep their numbers in the clean stack, but for added ones and the site's own H, which follow those, and z runs across the layers. Each near atom is given in one periodic image, so a bond may cross the cell's edge. An IAO charge is an atom's charge in our DFT code's intrinsic atomic orbitals.", "bonds_in_HSE06": {"broken": ["Si91–Cl290", "O291–H293"], "formed": ["Si91–O291", "Hf140–Cl290", "O201–H293"]}, "barrier_eV": {"HSE06": 1.91, "HISS": 1.95, "r²SCAN": 1.97, "r²SCAN+rVV10": 1.96, "RPBE": 2.17}, "reverse_barrier_eV": {"HSE06": 4.0, "HISS": 4.14, "r²SCAN": 4.0, "r²SCAN+rVV10": 3.96, "RPBE": 4.23}, "reaction_energy_eV": {"HSE06": -2.1, "HISS": -2.18, "r²SCAN": -2.02, "r²SCAN+rVV10": -1.99, "RPBE": -2.06}, "eV over the neutral passivated site alone and H₂O in the gas": {"start": {"HSE06": 0.35, "HISS": 0.28, "r²SCAN": 0.1, "r²SCAN+rVV10": -0.13, "RPBE": 0.78}, "top": {"HSE06": 2.26, "HISS": 2.24, "r²SCAN": 2.07, "r²SCAN+rVV10": 1.84, "RPBE": 2.94}, "end": {"HSE06": -1.74, "HISS": -1.9, "r²SCAN": -1.93, "r²SCAN+rVV10": -2.12, "RPBE": -1.29}}, "agreement_of_the_functionals": {"spread_of_the_barrier": "0.26 eV, or 14% of HSE06's barrier", "all_give_the_reaction_energy_one_sign": true}, "paths": {"HSE06": {"distance_along_it_angstrom": [0.0, 4.14, 7.88, 11.34, 15.59, 16.24, 19.18], "uncorrected_energy_eV": [0.0, 0.84, 1.91, 0.38, -1.03, -1.12, -2.1], "lengths_angstrom": {"Si91–Cl290": [2.08, 2.08, 3.04, 4.52, 6.54, 6.67, 7.01], "Si91–O291": [4.84, 3.28, 1.77, 1.64, 1.64, 1.64, 1.64], "Hf140–Cl290": [7.41, 7.53, 7.0, 5.14, 2.81, 2.74, 2.38], "O201–H293": [4.71, 7.04, 8.28, 6.71, 3.61, 3.24, 0.96], "Cl290–H293": [5.61, 3.07, 1.66, 1.32, 1.3, 1.29, 2.43], "O291–H293": [0.96, 0.96, 1.07, 1.63, 4.5, 4.96, 7.21]}}, "r²SCAN": {"distance_along_it_angstrom": [0.0, 4.0, 7.67, 11.15, 14.37, 16.66, 19.19], "uncorrected_energy_eV": [0.0, 0.79, 1.97, 0.43, -0.68, -1.07, -2.02], "lengths_angstrom": {"Si91–Cl290": [2.09, 2.09, 2.96, 4.58, 5.87, 6.75, 6.98], "Si91–O291": [4.79, 3.33, 1.78, 1.65, 1.64, 1.64, 1.64], "Hf140–Cl290": [7.39, 7.52, 7.01, 5.1, 3.43, 2.72, 2.38], "O201–H293": [4.76, 7.0, 8.33, 6.75, 4.51, 2.85, 0.97], "Cl290–H293": [5.55, 3.13, 1.64, 1.32, 1.33, 1.29, 2.45], "O291–H293": [0.97, 0.96, 1.09, 1.66, 3.5, 5.31, 7.18]}}}, "hydrogen's_vibrations_in_r²SCAN": {"moving_atoms_with_all_others_held": ["H293"], "harmonic_modes_per_cm": {"start": [534, 1180, 3606], "top": [1020, 1044, 1856], "end": [409, 975, 3619]}, "note": "The top's unstable mode needs atoms that are held here, so it isn't among these, and the top's zero-point term keeps a mode too many.", "zero_point_energy_to_add_eV": {"barrier": {"H": -0.087, "D": -0.061}, "reverse_barrier": {"H": -0.067, "D": -0.047}, "reaction_energy": {"H": -0.02, "D": -0.014}}}, "rates": {"about": "Estimates as (kT/h) exp(−barrier/kT), with any zero-point term above, and with no entropy or tunnelling. They are for atoms that already lie as at that end, so the supply of a reactant isn't in them. A barrier under 0.15 eV has none, nor has a path with no top between its ends, or an end that is held or that lies over a dip. The isotope ratio is from the harmonic partition functions of the modes above. An error of 0.1 eV is a factor of 18 at 125 °C, and of 6 at 400 °C.", "forward at 125 °C": {"log10_per_second": {"HSE06": -10.2, "HISS": -10.7, "r²SCAN": -10.9, "r²SCAN+rVV10": -10.8, "RPBE": -13.4}, "spread_in_decades": 3.2, "rate_over_that_with_D_for_every_moving_H": 2.2}, "forward at 400 °C": {"log10_per_second": {"HSE06": -0.5, "HISS": -0.8, "r²SCAN": -1.0, "r²SCAN+rVV10": -0.9, "RPBE": -2.4}, "spread_in_decades": 1.9, "rate_over_that_with_D_for_every_moving_H": 1.6}, "reverse at 125 °C": {"log10_per_second": {"HSE06": -36.9, "HISS": -38.6, "r²SCAN": -36.9, "r²SCAN+rVV10": -36.4, "RPBE": -39.8}, "spread_in_decades": 3.4, "rate_over_that_with_D_for_every_moving_H": 2.0}, "reverse at 400 °C": {"log10_per_second": {"HSE06": -16.3, "HISS": -17.3, "r²SCAN": -16.3, "r²SCAN+rVV10": -16.0, "RPBE": -18.0}, "spread_in_decades": 2.0, "rate_over_that_with_D_for_every_moving_H": 1.5}}, "electrons_in_HSE06": {"gap of Si₀.₇₅Ge₀.₂₅, eV": 0.91, "start": {"iao_charges": {"Cl290": -0.28, "O291": -0.77, "H292": 0.39, "H293": 0.38, "Si91": 0.85}}, "top": {"iao_charges": {"Cl290": -0.48, "O291": -0.63, "H292": 0.41, "H293": 0.34, "Si91": 0.96}}, "end": {"iao_charges": {"Cl290": -0.37, "O291": -0.82, "H292": 0.4, "H293": 0.43, "Si91": 1.07}}}, "ends_in_HSE06": {"start": [{"atom": "Cl290", "bonds_angstrom": {"Si91": 2.08}}, {"atom": "O291", "bonds_angstrom": {"H292": 0.959, "H293": 0.963}, "bond_angles_degrees": [104.2]}, {"atom": "H292", "bonds_angstrom": {"O291": 0.959}}, {"atom": "H293", "bonds_angstrom": {"O291": 0.963}}, {"atom": "Si91", "bonds_angstrom": {"O97": 1.651, "Cl290": 2.08, "Si88": 2.308, "Ge81": 2.322}, "bond_angles_degrees": [97.5, 103.9, 108.4, 110.5, 118.1, 118.5]}], "end": [{"atom": "Cl290", "bonds_angstrom": {"Hf140": 2.381}}, {"atom": "O291", "bonds_angstrom": {"H292": 0.959, "Si91": 1.637}, "bond_angles_degrees": [119.2]}, {"atom": "H292", "bonds_angstrom": {"O291": 0.959}}, {"atom": "H293", "bonds_angstrom": {"O201": 0.965}}, {"atom": "Si91", "bonds_angstrom": {"O291": 1.637, "O97": 1.661, "Si88": 2.304, "Ge81": 2.331}, "bond_angles_degrees": [101.9, 107.0, 107.1, 107.8, 116.3, 117.1]}]}, "near_atoms_in_HSE06_angstrom": {"start": {"H293": [-1.64, -3.7, 1.81], "O291": [-2.23, -3.78, 1.05], "Cl290": [0.12, 1.16, -0.36], "H292": [-2.29, -4.72, 0.89], "Si91": [-1.22, 0.15, -1.58], "O272": [-0.28, -1.09, 1.62], "O101": [1.75, -1.73, -0.04], "O129": [-2.11, 0.93, 1.53], "Si217": [-1.71, -0.5, 2.17], "Si119": [1.27, -1.6, 1.5], "Ge81": [0.34, -1.03, -2.83], "O97": [-2.3, -0.88, -0.87], "O237": [-3.04, -1.44, 2.02], "O205": [-0.87, 3.27, 1.76], "Si175": [-2.32, 2.52, 1.73], "Si88": [-2.41, 1.85, -2.61], "O103": [1.38, 3.73, 0.24], "Si275": [0.1, 4.34, 1.03], "Si94": [-3.46, -1.98, -1.33], "O105": [-4.26, -2.55, -0.05], "Si251": [-4.36, -2.28, 1.54], "Si89": [-0.67, -4.88, -1.38], "O156": [-0.71, -3.74, 3.44], "Si254": [0.82, -4.23, 3.07], "O100": [-0.89, 5.09, -0.03], "O169": [4.61, 0.64, 2.82], "O214": [0.69, 5.32, 2.18], "O289": [-4.69, -3.56, 2.44], "Si189": [-1.78, -3.97, 4.61], "H104": [4.1, -5.05, 0.14], "O262": [-3.03, -4.74, 3.98], "O173": [2.87, 3.24, 5.42], "Si138": [-4.63, -4.46, 3.76], "Hf140": [4.72, 3.8, 4.83], "O201": [5.4, 5.06, 3.5]}, "top, those over 0.1 Å from the start": {"H293": [0.0, 0.0, 0.0], "O291": [-0.89, -0.57, -0.12], "Cl290": [0.95, 1.29, -0.44], "H292": [-0.72, -1.53, -0.14], "Si91": [-1.45, -0.08, -1.72], "O272": [0.09, -1.05, 2.0], "O129": [-1.93, 0.91, 1.64], "Si217": [-1.46, -0.52, 2.27], "Si119": [1.52, -1.73, 1.61], "O97": [-2.75, -1.01, -1.46], "O237": [-2.66, -1.6, 1.91], "O103": [1.35, 4.02, 0.24], "Si275": [0.03, 4.46, 1.08], "Si94": [-3.75, -2.29, -1.5], "O105": [-3.91, -2.9, 0.01], "Si251": [-4.09, -2.29, 1.5], "Si89": [-0.79, -4.82, -1.33], "O156": [-0.6, -3.62, 3.52], "O100": [-0.98, 5.33, 0.12], "O169": [4.76, 0.58, 2.84], "O214": [0.59, 5.25, 2.37], "O289": [-4.57, -3.43, 2.52], "Si138": [-4.54, -4.41, 3.8], "O201": [5.47, 5.13, 3.52]}, "end, those over 0.1 Å from the start": {"H293": [5.31, 5.1, 2.52], "O291": [-0.34, 1.15, -0.46], "Cl290": [3.63, 3.34, 2.5], "H292": [0.19, 0.71, 0.19], "Si91": [-1.2, 0.26, -1.54], "O272": [-0.11, -0.94, 1.61], "Si217": [-1.59, -0.48, 2.2], "Si119": [1.39, -1.61, 1.47], "O237": [-2.87, -1.48, 1.96], "O103": [1.26, 3.74, 0.17], "O105": [-3.84, -2.81, -0.02], "Si251": [-4.21, -2.24, 1.44], "O156": [-0.61, -3.61, 3.45], "O100": [-0.95, 5.27, 0.03], "O169": [4.83, 0.4, 2.82], "O289": [-4.61, -3.41, 2.47], "Si189": [-1.64, -3.9, 4.63], "O262": [-2.91, -4.63, 3.98], "O173": [2.85, 3.17, 5.61], "Si138": [-4.47, -4.28, 3.8], "Hf140": [4.55, 3.64, 4.68], "O201": [5.58, 5.21, 3.44]}}, "other_routes_in_r²SCAN": ["Its top lies 0.00 eV over the given one's, and in it Si217–O291 also forms and Si91–O291 doesn't change as named.", "Its top lies 0.00 eV over the given one's, and in it Si91–O291 doesn't change as named."], "run_times": ["r²SCAN relaxation in our DFT code (289 atoms): 197 s on 16 vCPUs (AMD EPYC).", "r²SCAN single point with a search for lower states in our DFT code (289 atoms): 242 s on 32 vCPUs (AMD EPYC).", "sketches of the reaction's routes from a model of springs: 5 s on 2 vCPUs (AMD EPYC).", "searches for saddles and their ends with a learned potential, and not DFT (292 atoms): 60 s on one shared H100.", "r²SCAN single point in our DFT code, 4 runs (292 atoms): 117 to 299 s each on 16 vCPUs (AMD EPYC, Intel Xeon).", "r²SCAN relaxation of a reaction's end in our DFT code, 6 runs (292 atoms): 192 to 1,509 s each on 16 vCPUs (AMD EPYC, AMD EPYC 9R45, Intel Xeon).", "search of the reaction's routes with the learned potential PET-MAD (292 atoms): 660 s on 16 vCPUs (Intel Xeon).", "r²SCAN relaxation of a reaction's end in our DFT code, 3 runs (289 to 292 atoms): 16 to 31 s each on one H100.", "r²SCAN elastic band in our DFT code, 3 runs (292 atoms): 70 to 151 s each on one H100.", "r²SCAN single point with a search for lower states in our DFT code, 4 runs (289 to 292 atoms): 22 to 29 s each on one H100.", "HSE06 relaxation in our DFT code (289 atoms): 642 s on 32 vCPUs (AMD EPYC).", "HSE06 single point with a search for lower states in our DFT code (289 atoms): 87 s on one H200.", "HSE06 relaxation of a reaction's end in our DFT code, 3 runs (289 to 292 atoms): 26 to 32 s each on one H100.", "HSE06 elastic band in our DFT code (292 atoms): 359 s on one H100.", "HSE06 single point with a search for lower states in our DFT code, 4 runs (289 to 292 atoms): 80 to 83 s each on one H100.", "HISS single point with a search for lower states in our DFT code, 5 runs (289 to 292 atoms): 99 to 105 s each on one H100.", "RPBE single point with a search for lower states in our DFT code, 4 runs (289 to 292 atoms): 13 to 14 s each on one H100.", "RPBE single point with a search for lower states in our DFT code (289 atoms): 91 s on 32 vCPUs (AMD EPYC).", "r²SCAN+rVV10 single point with a search for lower states in our DFT code, 4 runs (289 to 292 atoms): 16 to 25 s each on one H100.", "r²SCAN+rVV10 single point with a search for lower states in our DFT code (289 atoms): 119 s on 32 vCPUs (AMD EPYC).", "r²SCAN displacements of hydrogen in our DFT code, 3 runs (292 atoms): 480 to 704 s each on 16 vCPUs (AMD EPYC, Intel Xeon)."]}